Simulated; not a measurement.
{"formula": "Ta3FeRu4", "space_group": "Pmmm", "property": "magnetic ground state among collinear orders", "method": {"name": "r²SCAN", "program": "dft", "known_error": "On metals of V to Ni other than oxides and halides in our tests, it told rightly whether a magnet has a net moment or is an antiferromagnet in 82 of 96, made strong magnets' net moments 14% too large on average, and gave moments to 13 of 22 that have no magnetic order. Its competing phases and elements may have used any of our builds. Put on one zero, their energies agreed within 0.13 meV per atom in nine of ten, but about one magnetic run in fifty ended in another state."}, "notes": ["The moments are spins alone, and a site's is that within a sphere whose radius is about 0.4 of its atom's shortest bond.", "A label such as Ru3 counts that element's sites, in the structure's order.", "The values with spin–orbit coupling rest on a further run, with no atom moved and the spins started along c. All the others leave it out.", "r²SCAN puts the magnetic metals Cr, Fe and Co too low in energy beside many of their compounds, so one that has been made can seem unstable, most of all where that element is among its competing phases.", "Plain r²SCAN's moments in the antiferromagnetic metals that we tested were about right where the measured ones are large, but 1 to 2 μB too high where those are about 2 μB or less. Plain r²SCAN also gives moments, small or large, to many metals that have no magnetic order."], "caution": "Some of these results are doubtful; see the notes after them.", "structure": {"cell": {"a": 3.256, "b": 4.297, "c": 8.635}, "sites": [["Ta", "1a", 0, 0, 0], ["Ta", "2r", 0, 0.5, 0.2674], ["Fe", "1c", 0, 0, 0.5], ["Ru", "1f", 0.5, 0.5, 0], ["Ru", "1h", 0.5, 0.5, 0.5], ["Ru", "2s", 0.5, 0, 0.2481]], "relaxed_in": "r²SCAN", "starting_structure": "a calculated one from the Alexandria database"}, "values": {"magnetic_order": "antiferromagnetic", "kind_of_order_is_decided_in_this_method": true, "net_moment_μB_per_formula_unit": 0.0, "site_moments_μB": {"Fe": [3.2, -3.2], "Ru3": [0.39, -0.39]}, "with_spin_orbit": {"sizes_of_spin_moments_μB": {"Fe": 3.2, "Ru": {"from": 0.0, "to": 0.38}}}, "without_it_on_the_same_k_points": {"sizes_of_spin_moments_μB": {"Fe": 3.2, "Ru": {"from": 0.0, "to": 0.39}}}, "list_of_orders": [{"order": "the ground state's order (spins opposed in none of the Fe–Fe pairs at 3.24 Å, all at 4.32 Å and none at 8.65 Å)", "energy_meV_per_magnetic_atom": -71}, {"order": "spins opposed in none of the Fe–Fe pairs at 3.24 Å, all at 4.32 Å and half at 8.65 Å", "energy_meV_per_magnetic_atom": -69}, {"order": "spins opposed in none of the Fe–Fe pairs at 3.24 Å, all at 4.32 Å and all at 8.65 Å", "energy_meV_per_magnetic_atom": -69}, {"order": "parallel spins", "energy_meV_per_magnetic_atom": 0}, {"order": "spins opposed in all of the Fe–Fe pairs at 3.24 Å, none at 4.32 Å and none at 8.65 Å", "energy_meV_per_magnetic_atom": 2.5}]}, "ground_state": {"method": "r²SCAN", "program": "dft", "energy_above_hull_meV_per_atom": 35}, "notes_on_the_results": {"notes": ["By their coarse meshes of k-points, the list's energies can be several meV off.", "Spins are parallel out to 3.26 Å, and opposed in all of the Fe–Fe pairs at 4.30 Å and in all at 5.39 Å. The spins form alternating (010) layers, 4.3 Å apart.", "This is the lowest state found from 13 collinear starts. The list's distances and energies, per Fe, are from rougher runs with fewer k-points, on the structure relaxed from parallel spins. With the two compared states relaxed and with the full k-points, this state lies 74 meV per Fe below parallel spins. The list leaves out further states, from +3.2 up."]}}